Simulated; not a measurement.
{"material": "amorphous Ti₆₅Al₃₅ oxide", "nominal_atomic_percent": {"Al": 12.39, "O": 64.6, "Ti": 23.01}, "how_its_cells_were_made": "The learned potential PET-MAD-S 1.6 cooled 6 melts of about 98 atoms (starting temperature 2900 to 3400 K) at 63 to 74 K/ps, with its pressure corrected to DFT's, to 45% of their starting temperature, and then to 300 K in a few ps. VASP, in r²SCAN+rVV10 without spin, then relaxed each glass's atoms and volume at 0 K. Springs kept the hot anions from pairing. So fast a quench leaves more disorder than a real glass has, and the composition may really crystallise or unmix.", "cell": "Number 6 of 6. One cell's values scatter about the glass's.", "atoms_in_the_cell": {"Al": 12, "O": 62, "Ti": 22}, "structure": {"method": "A learned potential's quench, last relaxed in r²SCAN+rVV10 by our DFT code.", "cubic_cell_side_angstrom": 10.106, "positions_angstrom": {"Al": [[2.7, 0.48, 3.41], [5.44, 8.21, 5.09], [4.05, 7.65, 2.45], [8.69, 3.21, 0.32], [5.52, 4.75, 1.28], [3.62, 5.63, 8.97], [2.37, 5.78, 1.68], [0.72, 8.35, 2.43], [1.2, 4.14, 9.97], [4.48, 3.31, 4.26], [6.61, 0.71, 5.04], [0.04, 8.24, 9.31]], "O": [[2.16, 5.68, 9.97], [3.13, 4.49, 4.38], [7.58, 1.77, 3.82], [1.03, 1.02, 7.88], [5.17, 1.81, 5.01], [8.58, 1.75, 1.49], [5.3, 8.24, 1.34], [2.41, 2.99, 8.95], [7.62, 0.91, 6.54], [0.6, 4.44, 8.16], [0.87, 9.29, 6.06], [5.02, 2.0, 0.9], [7.96, 6.8, 2.63], [8.64, 4.84, 4.49], [1.5, 7.94, 8.33], [2.29, 7.55, 2.14], [4.23, 7.55, 6.46], [9.02, 6.78, 8.98], [0.09, 9.92, 0.07], [3.83, 9.66, 2.47], [8.82, 9.45, 2.57], [1.94, 6.69, 5.57], [9.51, 4.84, 0.53], [5.32, 9.6, 9.4], [9.53, 6.35, 6.5], [8.55, 8.89, 5.6], [3.1, 0.83, 0.04], [4.5, 7.16, 9.03], [0.04, 7.54, 0.97], [7.33, 5.69, 7.31], [0.27, 2.56, 0.01], [9.73, 1.07, 4.85], [2.05, 3.92, 1.55], [6.56, 0.4, 1.55], [7.1, 3.64, 1.09], [1.11, 0.01, 2.77], [0.75, 3.93, 5.41], [7.82, 8.38, 0.3], [4.17, 5.88, 1.79], [5.45, 3.61, 2.8], [5.34, 2.15, 8.03], [4.62, 4.32, 9.81], [9.63, 2.36, 6.84], [3.35, 9.77, 7.55], [6.5, 9.3, 4.01], [4.43, 7.23, 4.09], [3.42, 5.17, 7.28], [1.14, 5.47, 3.17], [5.49, 9.7, 6.2], [2.98, 2.2, 3.49], [2.82, 2.35, 6.33], [6.94, 7.12, 5.26], [6.67, 8.05, 7.99], [5.34, 4.7, 5.28], [7.53, 3.38, 6.14], [7.77, 1.14, 9.2], [10.05, 7.61, 3.9], [9.17, 9.05, 7.96], [3.07, 9.92, 4.98], [8.11, 3.62, 8.74], [0.01, 2.84, 3.21], [6.69, 6.0, 0.47]], "Ti": [[4.9, 8.72, 7.82], [2.15, 8.32, 6.73], [9.61, 0.27, 6.65], [3.86, 0.87, 6.16], [9.15, 3.05, 5.09], [7.2, 2.23, 7.76], [8.18, 7.68, 6.98], [4.18, 2.53, 9.44], [3.68, 5.82, 5.63], [6.12, 7.63, 9.95], [4.73, 0.07, 0.94], [8.59, 6.48, 0.98], [1.31, 1.12, 9.63], [1.31, 2.96, 7.15], [8.13, 0.09, 0.51], [0.35, 6.03, 4.79], [7.08, 5.15, 5.58], [8.07, 8.23, 3.84], [9.02, 5.2, 8.11], [9.55, 1.02, 3.08], [1.69, 3.62, 3.34], [6.65, 2.23, 2.16]]}}, "density": {"method": "The volume that VASP's r²SCAN+rVV10 gave after the learned potential's quench.", "known_error": "It was 4% from the measured density (root mean square) in 45 oxide glasses and dense films.", "g_per_cm3": 3.81}, "thermal_conductivity": {"method": "Calculated by the harmonic theory of Allen and Feldman, in r²SCAN+rVV10 without spin, by our plane-wave PAW DFT code. That relaxed the cell's atoms again at its volume, to 0.003 eV/Å, and found its force constants by perturbation theory, at 500 eV and Γ. They were interpolated to 4×4×4 wavevectors, with the long-ranged forces of the Born charges. A mode's diffusivity sums its couplings to the others by the heat flux, and we gave that sum's delta function a Gaussian's standard deviation of 1.4 meV, which is four spacings of the lower half of the modes. The modes have Bose–Einstein statistics, and the structure is frozen at every temperature. Anharmonicity, the long free paths of sound waves, any electrons' heat and a film's interfaces are left out.", "known_error": "It usually reads low, and it failed its check on films. For about 55 bulk oxide glasses at room temperature, it gave a median 0.8 of the measured value, and 0.65 to 1.1 for eight in ten. About a quarter of those were measured as diffusivities, which we multiplied by our own heat capacities. For 19 oxide and nitride films the median was 0.8 too, but that range was 0.5 to 1.6, and it predicted the changes between one laboratory's films no better than assuming none. In–Zn and In–Ga–Zn oxides read 0.45 to 0.75, and no oxide of Hf or Zr could be checked. Other temperatures are nearly unchecked, and the cold values can be much lower still, as Si₃N₄'s was at 100 K.", "at_300_k_w_per_m_k": 1.31, "along_x_y_and_z_at_300_k_w_per_m_k": [1.32, 1.39, 1.24], "by_temperature_w_per_m_k": {"100 K": 0.529, "150 K": 0.82, "200 K": 1.04, "250 K": 1.2, "300 K": 1.31, "400 K": 1.46, "500 K": 1.54, "600 K": 1.59}}, "dielectric_response": {"method": "Perturbation theory in r²SCAN+rVV10 by our DFT code, on a shifted 2×2×2 mesh, with the ions' part from the harmonic modes at Γ. One soft mode can dominate that part in a cell.", "known_error": "These weren't themselves checked against measurements. In 356 oxide cells both constants were a median 2% above those of a method in VASP, whose static constant erred by about 25% against measured oxides. That one was 1.6 to 1.8 times too high for five of nine films with much La or Zr, and only 0.4 to 0.6 of the four highest measured constants, those of Nb₂O₅, SrTa₂O₆, LaLuO₃ and a bismuth borate.", "electronic_dielectric_constant": 4.81, "static_dielectric_constant": 22.6, "mean_born_charges_e": {"Al": 3.25, "O": -2.4, "Ti": 5.0}}, "run_times": ["r²SCAN+rVV10 relaxation, perturbation theory with a field and Allen–Feldman sums in our DFT code (96 atoms): 370 s on 16 vCPUs (AMD EPYC)."]}